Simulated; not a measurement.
{"property": "hyperfine couplings of a paramagnetic defect, as ESR and ENDOR would see them", "host": "monoclinic ZrO₂", "formula": "ZrO2", "defect": "Cd on a site of Zr", "symbol": "Cd_Zr", "charge": -1, "spin_S": "1/2", "method": "Every coupling is calculated by DFT, and not measured, in the plane-wave PAW program VASP 6.6.1 (a patched build), with the tensors as in Szász, Hornos, Marsman and Gali (Phys. Rev. B 88, 075202). Each is under its method's name: the screened hybrid HSE06; DD-PBE0, an unscreened hybrid with a share of 1/ε∞ = 0.206 of exact exchange (with ε∞ from r²SCAN in our DFT code); the meta-GGA r²SCAN; or the GGA PBEsol. With less exact exchange a trapped carrier tends to spread further. The cell has 144 sites, on r²SCAN's lattice from our DFT code, with the Γ point alone, a cutoff of 400 eV and the PAW files Cd_GW, O and Zr_sv_GW. The starting structure and the spin came from an earlier search over sites, shapes and spins, in r²SCAN and HSE06 in our DFT code. HSE06 relaxed it at that spin, aiming at forces under 0.05 eV/Å. Each method was then made self-consistent at that one structure and spin, from HSE06's orbitals. The contact term includes VASP's perturbative term for the core's polarisation at O, which VASP finds with a GGA's potential in every method. It leaves out the frozen core's polarisation at Cd and Zr. The calculation is scalar-relativistic, with no spin–orbit coupling, and so has no g shift and no orbital term. It has no vibrations either. Nuclear spins, moments and abundances are from EasySpin's table, after Stone (IAEA INDC(NDS)-0658 and 0650).", "lab_check": "For nuclei other than transition-metal guests' own, the method passed its check against 73 measured couplings of 45 centres: HSE06's median error in a coupling's size was 7%, with 65 within 30%. DD-PBE0's was 7%, r²SCAN's 10% and PBEsol's 19%. HSE06's median error in 16 measured quadrupole couplings' sizes was 8%, and 58 of 71 centres had the point group of their source's model. Signs weren't checked, and many of the measured values were read from abstracts or from others' tables. Another 8 measured centres have no finished calculation.", "known_error": "In tests in HSE06 on a few centres, the largest coupling of the atom with the most spin changed by up to 7% in a cell twice as large (5 centres, in SiC, AlN, Si₃N₄ and HfO₂), by up to 3% with a higher cutoff and finer grids (9 centres), and by under 1% when relaxed further (10). In the first two of those tests, weaker couplings changed by up to 11% and 6%. All of those were at the Γ point. For five more centres in smaller cells of InGaZnO₄, In₂O₃ and ZnO, three of them at a mean-value point, the higher cutoff and finer grids changed none by over 4%. In narrower gaps the spin reaches further, and the errors are larger: for Se⁺ in Si, in PBEsol, 512 sites on a mesh changed the nearest Si's coupling by about 20%, and a weaker one by over a factor of two. Each PAW file was tested on a few small radicals or free ions, against all-electron X2C in PySCF in the same functional, with the coupling's operator by our own code. Each isotope below has VASP's error in a for the worst test with s-like spin, and for the worst with pure p or d spin, whose a comes from polarisation alone, where there was such a test. Those errors are percentages of the all-electron HSE06 value, and a positive one lies on the side away from zero. With p or d spin, much of r²SCAN's and PBEsol's difference from HSE06 in a is this error in the core's treatment, so b and the atoms' spins compare the functionals more fairly. The field gradients weren't tested in that way. Quadrupole couplings of B, Zn, Ga, Ge and In may be somewhat off. Searching 47 defects again, with three times the random moves, found a state that was over 0.1 eV lower at 5 of their 154 stable charges (3%), all in oxides.", "definitions": "Couplings are for H = S·A·I, with the state's whole spin S, and include the sign of the isotope's magnetic moment. The isotropic part a is the contact term. The axial part b is half of the dipolar principal value of largest size, so an axial tensor has a + 2b along its axis and a − b across it. At g = 2, 28.0 MHz splits a line by 1 mT. Vzz is the electric field gradient's principal value of largest size, and η is |Vxx − Vyy|/|Vzz|. In the methods other than HSE06, b and Vzz are from the principal values whose axes lie nearest to HSE06's. An atom's spin is the net spin, in electrons, of all the space that is nearer to it than to any other atom, so a vacancy's is shared among its neighbours. The parts by angular momentum are those within its PAW sphere, which misses much of a diffuse orbital and can take in some of a neighbour's. Places are in Å from the defect's middle. They and the axes are in the Cartesian frame of the primitive cell below. A small v is a vacancy.", "notes": ["In the search this charge was never the lowest, at any Fermi level in the gap, so it would be seen only out of equilibrium, as after light or irradiation.", "The a of Cd is rough here, as it leaves out the core's polarisation. VASP's term for that is 16% of it in PBEsol.", "A small a of Zr is rough, and wasn't used in finding the point group. The couplings were calculated with VASP's fine grid doubled. "], "structure_in_HSE06": {"in_words": "One Cd lies on a 7-fold site of Zr, with 7 O at 2.16 to 2.48 Å.", "atoms_as_element_x_y_z_spin": ["Cd 0.00 0.00 0.00 0.02", "O -1.83 1.06 -0.44 0.04", "O -1.18 -1.71 0.70 0.01", "O 0.76 1.49 1.47 0.00", "O 1.61 -1.29 -1.11 0.03", "O 1.21 1.57 -1.30 0.00", "O 1.25 -1.22 1.72 0.00", "O -0.76 -0.75 -2.24 0.72"]}, "spin_on_all_atoms_by_element": {"HSE06": {"Cd": 0.02, "O": 1.01, "Zr": -0.03}, "DD-PBE0": {"Cd": 0.02, "O": 1.01, "Zr": -0.03}, "r²SCAN": {"Cd": 0.02, "O": 1.01, "Zr": -0.03}, "PBEsol": {"Cd": 0.03, "O": 0.99, "Zr": -0.02}}, "isotopes": {"¹¹¹Cd": {"I": "1/2", "γ/2π_MHz/T": -9.069, "natural_abundance_percent": 12.8, "tests_on_radicals": {"with s-like spin": {"all_electron_a_in_HSE06_MHz": -3658, "VASP's_error_percent": {"HSE06": -2, "r²SCAN": -4, "PBEsol": 2}}, "VASP's_error_in_b_in_HSE06_percent": 3}}, "¹⁷O": {"I": "5/2", "γ/2π_MHz/T": -5.774, "Q_barn": -0.0256, "natural_abundance_percent": 0.038, "tests_on_radicals": {"with s-like spin": {"all_electron_a_in_HSE06_MHz": -275, "VASP's_error_percent": {"HSE06": 3, "r²SCAN": 15, "PBEsol": 6}}, "with pure p spin": {"all_electron_a_in_HSE06_MHz": -58.8, "VASP's_error_percent": {"HSE06": 5, "r²SCAN": 69, "PBEsol": 19}}, "VASP's_error_in_b_in_HSE06_percent": 2}}, "⁹¹Zr": {"I": "5/2", "γ/2π_MHz/T": -3.975, "Q_barn": -0.176, "natural_abundance_percent": 11.22, "tests_on_radicals": {"with pure d spin": {"all_electron_a_in_HSE06_MHz": 241, "VASP's_error_percent": {"HSE06": 16, "r²SCAN": 58}}, "with s-like spin": {"all_electron_a_in_HSE06_MHz": -255, "VASP's_error_percent": {"HSE06": -12, "r²SCAN": -9, "PBEsol": -10}}, "VASP's_error_in_b_in_HSE06_percent": 0}}}, "about_the_shells": "No symmetry was imposed on the runs. The approximate point group has those of the crystal's operations that keep the nearby atoms within 0.07 Å (0.2 Å in a flexible network, if its bonds match), and the main spins and their couplings within 15%, in HSE06 or on a mesh if one was run. Spins and tensors are averaged over it, since the supercell and its k-point often have less symmetry than the defect. Where they split like nuclei by more than that, the group found is too low. A shell is the nuclei of one element that lie about as far from the defect's middle and whose principal values match within about 5% of the largest, by symmetry or by chance. Its values are their mean, and its place, neighbours and axis are those of one of them. Only the defect's own atoms, those with the most spin and the most strongly coupled are given, and none that lies nearly as close to the defect's image in the next cell. The values are for one frozen structure, whose spin can be gathered on fewer atoms than ESR finds. A real centre that hops or tunnels between like distortions shows their average, and one on another of the host's sites may differ.", "approximate_point_group": "C1", "shells": [{"nucleus": "¹¹¹Cd", "count": 1, "role": "the defect's own", "place_Å": "0.00 0.00 0.00", "from_the_nearest_atom_with_the_most_spin_Å": 2.48, "neighbours": "7 O at 2.16 to 2.48 Å", "spin_on_each_atom": {"HSE06": 0.018, "DD-PBE0": 0.019, "r²SCAN": 0.024, "PBEsol": 0.031}, "spin_in_its_sphere_in_HSE06": {"s": -0.006, "p": -0.003, "d": 0.023, "f": 0.002}, "isotropic_a_MHz": {"HSE06": 132, "DD-PBE0": 131, "r²SCAN": 131, "PBEsol": 95.1}, "axial_b_MHz": {"HSE06": -10.9, "DD-PBE0": -11.2, "r²SCAN": -12.3, "PBEsol": -13.6}, "principal_values_in_HSE06_MHz": [148, 138, 111], "axis_of_b_in_HSE06": "0.26 0.36 0.90"}, {"nucleus": "¹⁷O", "count": 1, "role": "the one with the most spin in HSE06", "place_Å": "-0.76 -0.75 -2.24", "neighbours": "2 Zr at 2.10 to 2.15 Å, 1 O at 2.39 Å and 1 Cd at 2.48 Å", "spin_on_each_atom": {"HSE06": 0.724, "DD-PBE0": 0.7, "r²SCAN": 0.646, "PBEsol": 0.54}, "spin_in_its_sphere_in_HSE06": {"s": 0.011, "p": 0.6}, "isotropic_a_MHz": {"HSE06": -43.1, "DD-PBE0": -38.8, "r²SCAN": -80.6, "PBEsol": -22.7}, "core's_part_of_a_in_HSE06_MHz": 95.7, "axial_b_MHz": {"HSE06": -111, "DD-PBE0": -108, "r²SCAN": -100, "PBEsol": -81.7}, "principal_values_in_HSE06_MHz": [-265, 68.9, 67.0], "axis_of_b_in_HSE06": "0.14 0.13 0.98", "quadrupole_coupling_eQVzz/h_MHz": {"HSE06": -13.2, "DD-PBE0": -12.7, "r²SCAN": -11.6, "PBEsol": -9.32}, "η_in_HSE06": 0.28}, {"nucleus": "¹⁷O", "count": 1, "place_Å": "-0.37 -1.52 -4.46", "from_the_nearest_atom_with_the_most_spin_Å": 2.39, "neighbours": "3 Zr at 2.08 to 2.17 Å and 1 O at 2.39 Å", "spin_on_each_atom": {"HSE06": 0.185, "DD-PBE0": 0.195, "r²SCAN": 0.205, "PBEsol": 0.221}, "spin_in_its_sphere_in_HSE06": {"s": 0.005, "p": 0.162}, "isotropic_a_MHz": {"HSE06": -33.6, "DD-PBE0": -31.6, "r²SCAN": -41.2, "PBEsol": -21.5}, "core's_part_of_a_in_HSE06_MHz": 26.4, "axial_b_MHz": {"HSE06": -30.9, "DD-PBE0": -32.2, "r²SCAN": -33.3, "PBEsol": -34.1}, "principal_values_in_HSE06_MHz": [-95.4, -3.1, -2.41], "axis_of_b_in_HSE06": "-0.31 0.48 0.82", "quadrupole_coupling_eQVzz/h_MHz": {"HSE06": -2.57, "DD-PBE0": -2.77, "r²SCAN": -2.97, "PBEsol": -3.17}, "η_in_HSE06": 0.4}, {"nucleus": "¹⁷O", "count": 1, "place_Å": "-1.83 1.06 -0.44", "from_the_nearest_atom_with_the_most_spin_Å": 2.77, "neighbours": "2 Zr at 1.99 to 2.06 Å and 1 Cd at 2.16 Å", "spin_on_each_atom": {"HSE06": 0.035, "DD-PBE0": 0.037, "r²SCAN": 0.044, "PBEsol": 0.054}, "spin_in_its_sphere_in_HSE06": {"s": 0.002, "p": 0.033}, "isotropic_a_MHz": {"HSE06": -10.8, "DD-PBE0": -10.5, "r²SCAN": -12.6, "PBEsol": -9.97}, "core's_part_of_a_in_HSE06_MHz": 5.28, "axial_b_MHz": {"HSE06": -6.27, "DD-PBE0": -6.56, "r²SCAN": -7.51, "PBEsol": -8.6}, "principal_values_in_HSE06_MHz": [-23.4, -4.61, -4.48], "axis_of_b_in_HSE06": "0.71 -0.66 -0.22", "quadrupole_coupling_eQVzz/h_MHz": {"HSE06": -1.46, "DD-PBE0": -1.48, "r²SCAN": -1.47, "PBEsol": -1.76}, "η_in_HSE06": 0.5}, {"nucleus": "¹⁷O", "count": 1, "place_Å": "1.61 -1.29 -1.11", "from_the_nearest_atom_with_the_most_spin_Å": 2.68, "neighbours": "3 Zr at 2.14 to 2.24 Å and 1 Cd at 2.34 Å", "spin_on_each_atom": {"HSE06": 0.03, "DD-PBE0": 0.032, "r²SCAN": 0.035, "PBEsol": 0.038}, "spin_in_its_sphere_in_HSE06": {"s": 0.001, "p": 0.028}, "isotropic_a_MHz": {"HSE06": -4.8, "DD-PBE0": -4.35, "r²SCAN": -5.39, "PBEsol": -2.73}, "core's_part_of_a_in_HSE06_MHz": 4.59, "axial_b_MHz": {"HSE06": -5.53, "DD-PBE0": -5.69, "r²SCAN": -6.07, "PBEsol": -6.15}, "principal_values_in_HSE06_MHz": [-15.9, 0.97, 0.48], "axis_of_b_in_HSE06": "0.97 -0.23 -0.08", "quadrupole_coupling_eQVzz/h_MHz": {"HSE06": -0.85, "DD-PBE0": -0.89, "r²SCAN": -1.02, "PBEsol": -1.06}, "η_in_HSE06": 0.39}, {"nucleus": "⁹¹Zr", "count": 1, "place_Å": "0.54 -2.34 -2.67", "from_the_nearest_atom_with_the_most_spin_Å": 2.1, "neighbours": "7 O at 2.10 to 2.17 Å", "spin_on_each_atom": {"HSE06": -0.018, "DD-PBE0": -0.018, "r²SCAN": -0.017, "PBEsol": -0.014}, "spin_in_its_sphere_in_HSE06": {"s": -0.003, "p": -0.001, "d": -0.013}, "isotropic_a_MHz": {"HSE06": 12.8, "DD-PBE0": 12.3, "r²SCAN": 12.0, "PBEsol": 10.1}, "axial_b_MHz": {"HSE06": -0.43, "DD-PBE0": -0.4, "r²SCAN": -0.4, "PBEsol": -0.24}, "principal_values_in_HSE06_MHz": [13.7, 12.9, 12.0], "quadrupole_coupling_eQVzz/h_MHz": {"HSE06": -37.2, "DD-PBE0": -37.0, "r²SCAN": -36.5, "PBEsol": -35.6}, "η_in_HSE06": 0.1}, {"nucleus": "⁹¹Zr", "count": 1, "place_Å": "-2.56 0.42 -2.25", "from_the_nearest_atom_with_the_most_spin_Å": 2.15, "neighbours": "7 O at 2.06 to 2.29 Å", "spin_on_each_atom": {"HSE06": -0.009, "DD-PBE0": -0.008, "r²SCAN": -0.009, "PBEsol": -0.007}, "spin_in_its_sphere_in_HSE06": {"s": -0.002, "p": -0.001, "d": -0.007}, "isotropic_a_MHz": {"HSE06": 10.4, "DD-PBE0": 10.1, "r²SCAN": 9.67, "PBEsol": 8.36}, "axial_b_MHz": {"HSE06": 0.61, "DD-PBE0": 0.57, "r²SCAN": 0.55, "PBEsol": 0.41}, "principal_values_in_HSE06_MHz": [11.6, 10.1, 9.37], "axis_of_b_in_HSE06": "0.74 -0.54 0.41", "quadrupole_coupling_eQVzz/h_MHz": {"HSE06": 27.2, "DD-PBE0": 26.8, "r²SCAN": 25.4, "PBEsol": 24.1}, "η_in_HSE06": 0.48}, {"nucleus": "⁹¹Zr", "count": 1, "place_Å": "-2.90 2.52 0.39", "from_the_nearest_atom_with_the_most_spin_Å": 4.71, "neighbours": "7 O at 1.99 to 2.32 Å", "spin_on_each_atom": {"HSE06": 0.002, "DD-PBE0": 0.002, "r²SCAN": 0.002, "PBEsol": 0.003}, "spin_in_its_sphere_in_HSE06": {"s": 0.001, "p": 0.001, "d": 0.001}, "isotropic_a_MHz": {"HSE06": -8.05, "DD-PBE0": -8.84, "r²SCAN": -9.34, "PBEsol": -11.2}, "axial_b_MHz": {"HSE06": -1.1, "DD-PBE0": -1.15, "r²SCAN": -1.31, "PBEsol": -1.57}, "principal_values_in_HSE06_MHz": [-10.2, -7.02, -6.88], "axis_of_b_in_HSE06": "-0.58 0.72 0.38", "quadrupole_coupling_eQVzz/h_MHz": {"HSE06": -18.8, "DD-PBE0": -18.7, "r²SCAN": -18.6, "PBEsol": -18.4}, "η_in_HSE06": 0.84}], "agreement_between_methods": {"about": "Each is against HSE06. The overlap is 1 − Σ|s − s′|/Σ(|s| + |s′|) over all atoms, and is 1 where their spins are the same. The counts and the mean are over the shells above that have a principal value of 5 MHz or more in HSE06, and the mean is of the changes' sizes, in the principal value whose axis lies nearest to that of HSE06's largest. DD-PBE0 has nearly HSE06's share of exact exchange in this host, so their agreement is little test.", "DD-PBE0": {"overlap_of_the_atoms'_spins": 0.98, "shells_with_the_same_sign_of_a": "8 of 8", "same_strongest_shell": true, "mean_change_in_the_largest_principal_value_percent": 3}, "r²SCAN": {"overlap_of_the_atoms'_spins": 0.93, "shells_with_the_same_sign_of_a": "8 of 8", "same_strongest_shell": true, "mean_change_in_the_largest_principal_value_percent": 10}, "PBEsol": {"overlap_of_the_atoms'_spins": 0.83, "shells_with_the_same_sign_of_a": "8 of 8", "same_strongest_shell": true, "mean_change_in_the_largest_principal_value_percent": 20}}, "host_crystal": {"space_group": "P2_1/c", "primitive_cell_Å": ["5.1534 0.0000 -0.0098", "0.0000 5.2249 0.0000", "-0.8617 0.0000 5.2606"], "supercell_matrix": [[-1, -2, -1], [1, -2, 1], [-2, 1, 1]], "nearest_image_Å": 12.5}, "run_times": ["a rough start in PBEsol or PBEsol+U, an HSE06 relaxation, and the couplings in HSE06 and then in the three other methods, in VASP (144 atoms): 10,227 s on 16 vCPUs (AMD EPYC)."]}